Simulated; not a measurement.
{"formula": "V4MoMn5", "space_group": "P4/mmm", "property": "electric field gradients and quadrupole couplings", "method": {"name": "r²SCAN", "program": "dft", "known_error": "In our tests on 74 crystals, none a known magnet or with a U, 83 quadrupole couplings lay typically 10% from the measured ones, but small ones can be far off, and in four salts with nearly degenerate d orbitals Fe's Mössbauer splittings were mostly 1.6 to 3 times too large."}, "notes": ["The gradients are for atoms at rest. Vzz is the tensor's principal value of largest size. A coupling is the size of eQVzz/h, for the isotope's tabulated quadrupole moment Q (Stone, IAEA, INDC(NDS)-0833, 2021). A site's number counts its element's sites in the structure's order.", "The gradients are those of the magnetic state, whose order, uneven filling of the orbitals or slight distortion can give a site a gradient or an asymmetry that the structure's symmetry forbids. Where it makes a site's atoms differ, the largest is given. An NQR line leaves out the hyperfine field of that order, which would split it.", "The remaining notes are on the crystal's structure and ground state.", "r²SCAN can give a metal moments that are too large, or that the real one lacks, and can choose the wrong order.", "r²SCAN's large moments on V made several metals' volumes over 5% too large in our tests."], "caution": "Some of these results are doubtful; see the notes after them.", "structure": {"cell": {"a": 2.97, "c": 15.155}, "sites": [["V", "2g", 0, 0, 0.2036], ["V", "2g", 0, 0, 0.4012], ["Mo", "1a", 0, 0, 0], ["Mn", "1d", 0.5, 0.5, 0.5], ["Mn", "2h", 0.5, 0.5, 0.1065], ["Mn", "2h", 0.5, 0.5, 0.3031]], "relaxed_in": "r²SCAN", "starting_structure": "a calculated one from the Alexandria database"}, "values": {"sites": {"V1": {"Vzz_1e21_V_per_m2": -0.17, "asymmetry": 0.0, "Vzz_axis": "along c", "isotope": "51V", "quadrupole_coupling_size_MHz": 0.213, "highest_NQR_line_MHz": 0.046}, "V2": {"Vzz_1e21_V_per_m2": 0.06, "asymmetry": 0.0, "Vzz_axis": "along c", "isotope": "51V", "quadrupole_coupling_size_MHz": 0.08, "highest_NQR_line_MHz": 0.017}, "Mo": {"Vzz_1e21_V_per_m2": 0.82, "asymmetry": 0.0, "isotope": "95Mo", "quadrupole_coupling_size_MHz": 0.437, "highest_NQR_line_MHz": 0.131}, "Mn1": {"Vzz_1e21_V_per_m2": -0.13, "asymmetry": 0.0, "isotope": "55Mn", "quadrupole_coupling_size_MHz": 1.07, "highest_NQR_line_MHz": 0.321}, "Mn2": {"Vzz_1e21_V_per_m2": 0.38, "asymmetry": 0.0, "isotope": "55Mn", "quadrupole_coupling_size_MHz": 3.01, "highest_NQR_line_MHz": 0.902}, "Mn3": {"Vzz_1e21_V_per_m2": -0.08, "asymmetry": 0.0, "isotope": "55Mn", "quadrupole_coupling_size_MHz": 0.628, "highest_NQR_line_MHz": 0.189}}}, "ground_state": {"method": "r²SCAN", "program": "dft", "energy_above_hull_meV_per_atom": 52, "magnetic_order": "ferrimagnetic"}, "notes_on_the_results": {"notes": ["By Löwdin's projections, V1's d orbitals hold 3.93 electrons, and dxy + dx²−y² − (dxz + dyz)/2 − dz² is −0.01, with z along the axis of Vzz; V2's d orbitals hold 3.94 electrons, and dxy + dx²−y² − (dxz + dyz)/2 − dz² is 0.00, with z along the axis of Vzz. These counts move charge from anions to cations, so they compare only between sites with like neighbours, and to about 0.03 electron. A positive imbalance makes Vzz more positive, but uneven p orbitals, which aren't counted, often outweigh it.", "At Mo, Mn1, Mn2 and Mn3, a coarser mesh of k-points may change the gradient by up to a quarter, or by 0.04 × 10²¹ V/m² where it is small."]}, "run_times": {"this_property": ["r²SCAN single point with electric field gradients, 2 runs (10 atoms, spin-polarised): 49 s (1,350 k-points) and 1.7 min (3,136 k-points) on 16 vCPUs (AMD EPYC).", "r²SCAN single point (10 atoms, 676 k-points, spin-polarised): 1.9 min on 4 vCPUs (AMD EPYC).", "Together these used 48 vCPU-minutes."]}}